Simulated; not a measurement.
{"subject": "A step of wet etching: the Ge–F bond of Ge(OH)₃–F, attacked in water by H₂O₂, keeping its O–O bond, with 3 further water molecules", "context": "The molecule can be a dissolved product of etching. The etchant is met in peroxide baths. Clusters and etchants are crossed systematically, so this needn't be a workable etch, and one step's rate isn't a film's etch rate.", "cluster_smiles": "[OH][Ge:1]([OH])([OH])[F:2]", "etchant_smiles": "[OH:3]O", "numbered_atoms": "1 is the centre, 2 leaves it, and 3 or an atom like it attacks. Protons on N, O, S and halogens are free to move, so the names are of the starting forms.", "total_charge": 0, "method": {"search": "A learned potential (OrbMol-v2), with a correction for the solvent that we fitted to DFT, searched at random for the complexes, intermediates and saddles, with protons passing directly or by way of the other molecules. It kept only paths on which the named etchant breaks the named bond, though a water may bind the centre too, and which leave the cluster's other bonds whole. So an attack by another of the molecules, on another bond or on a capping group may be faster. Most of that search ran on a quicker network that we taught to copy the potential, which then refined the lowest. All structures are closed shells, so no path by way of radicals, or of the solid's own electrons and holes, was searched.", "structures_and_vibrations": "B3LYP-D4 in PySCF, in a C-PCM continuum of water with SMD's radii (but at least 2 Å for metals), then converged the lowest candidates, followed each saddle downhill to both its ends by relaxations in short steps, and gave the vibrations, by differences of its forces. Its basis is def2-SVP on H to F, and def2-TZVP on heavier atoms without the main groups' f functions, with diffuse functions on N, chalcogens and halogens. Every structure, vibration and energy here is from DFT or beyond. ", "energies": "Final energies are single points by PySCF, in the def2-TZVPD basis with density fitting, in SMD's continuum of water at 25 °C, with SMD18's radii for Br and I and at least 2 Å for each metal. Elements past Kr have def2's scalar-relativistic core potentials, and there is no other relativity, no spin–orbit coupling and no counterpoise correction. The second continuum is C-PCM, with 1.2 times the van der Waals radii (1.32 Å for H, and at least 2.4 Å for metals) and no surface tensions. The values in a vacuum are on the same structures. There most ions with two or more negative charges don't bind their last electrons, which only the basis holds in. CCSD(T) is a composite estimate of its basis limit in a vacuum, with ωB97M-V's solvation energy added: Hartree–Fock in quadruple zeta, MP2's correlation extrapolated from triple and quadruple zeta (both by PySCF), and Psi4's DLPNO-CCSD(T) less its local MP2 in triple zeta, with its normal cut-offs, but for a tight one on pairs and looser ones on triples. The bases are jun-cc-pV(n+d)Z for H, B to F and Al to Cl, cc-pwCVnZ for the d block, and aug-cc-pwCVnZ less its highest diffuse shell for the heavier p block, with core potentials from Cu on. The d block's outer cores and the heavier p block's d shells are correlated, and other cores are frozen. On 14 small reactions of ours, the local approximation was 0.014 eV (0.6% of their mean size) from canonical CCSD(T) on average, and at most 0.04 eV (3%), and bound every complex a little too weakly.", "charges_and_bond_orders": "Charges, Wiberg's bond orders (both in intrinsic atomic orbitals) and frontier levels are ωB97M-V's in SMD. Atoms are numbered by their lines in that point's own structure, and angles are in degrees.", "free_energies": "A free energy adds to each method's energy the zero-point and thermal terms of a rigid rotor and harmonic oscillator, with Grimme's free-rotor entropy for soft modes, at 1 mol/L. Each state is the lowest arrangement that was found for it, with no symmetry number or entropy of conformers, so values are for one bond. Changes of conformer and of hydrogen bonds, the moves of protons away from an intermediate's centre or within the reactants' and products' complexes, and a metal's uptake of water are all taken to be fast.", "barriers_and_rates": "The barrier is the largest rise in free energy along the path, from the separate reactants, their complex, or any intermediate that is reached before that rise's top. B3LYP-D4, with estimated thermal terms, judges which minima off the path are so reached. But where such a minimum seemed deep enough to raise the barrier, and its way in lay within about 30 kJ/mol of that top, ωB97M-V at 25 °C settles it for all methods. Every method's barrier is along the path that is lowest by ωB97M-V, which needn't be its own lowest. Rates are Eyring's, with no tunnelling or recrossing. The continuum is that of pure water at 25 °C at every temperature, which is a rough stand-in for a hot or concentrated bath, and its own entropy is counted in the energy. Bringing molecules together costs a gas's entropy here, so a barrier from the separate reactants probably grows too fast with temperature, by roughly 15 kJ/mol in 100 K, and these rates give no reliable activation energy."}, "known_errors": "These calculations missed their check against measurements, in every method. On 31 measured rates of molecules in water, ωB97M-V's barriers are 13 kJ/mol (17%) off on average, which is over a hundredfold in rate. It orders 49 of 53 clearly different pairs of molecules' rates rightly, but its differences are about as far off as the measured ones are large. Against 19 etch rates of Si, Ge and their compounds, each taken as one site's barrier, it's 27 kJ/mol (30%) off, and orders only 16 of 21 clear pairs rightly, so it doesn't predict selectivities. Its 22 activation energies are 30 kJ/mol (51%) too low on average. No molecule tested an oxidation, fluoride's attack on Si, or any bond of Si or Ge but Si–O, and nothing tested HfO₂, ZrO₂, a low-k film or any III–V compound but AlN. In our own tests, three new searches in place of the one, with an earlier and less thorough way of following them up, moved 102 barriers by 4 kJ/mol (6%) on average, 13 of them by over 10, and by at most 26. Converging and vibrating the structures again in a triple-zeta basis on every atom moved 21 smaller cases' barriers by 1.2 kJ/mol (1.4%) on average, and by at most 4. The forces leave out the grid's response. Adding it, on a finer grid, moved 34 structures' free energies by 0.3 kJ/mol on average (0.4% of a typical barrier), and by at most 3.", "separate_reactants": {"about": "The zero of every level is the cluster alone at 1 mol/L, and the etchant together with its waters at 1 mol/L, each in the continuum.", "cluster": {"centre": "Ge2", "centre's_charge": 1.87, "centre's_neighbours": [{"atoms": "Ge2–F5", "group": "F, which leaves", "length_ang": 1.766, "bond_order": 0.61, "charge": -0.58, "hydrogen_bonds_accepted": 0}, {"atoms": "Ge2–O1", "group": "OH", "length_ang": 1.754, "bond_order": 0.82, "charge": -0.86, "hydrogen_bonds_accepted": 0, "angle_from_the_leaving_atom": 110}, {"atoms": "Ge2–O3", "group": "OH", "length_ang": 1.759, "bond_order": 0.81, "charge": -0.86, "hydrogen_bonds_accepted": 0, "angle_from_the_leaving_atom": 108}, {"atoms": "Ge2–O4", "group": "OH", "length_ang": 1.763, "bond_order": 0.8, "charge": -0.86, "hydrogen_bonds_accepted": 0, "angle_from_the_leaving_atom": 107}], "highest_filled_eV": -11.936, "lowest_empty_eV": 0.411}, "etchant_with_its_waters": {"molecules": "H₂O₂ + 3 H₂O", "highest_filled_eV": -10.452}}, "mechanism": "associative: the centre takes a new group, and the bond breaks afterwards", "lowest_path_found": [{"point": "the reactants' complex", "molecules": "GeH₃O₃F + H₂O₂ + 3 H₂O", "free_energy_at_25_C_kJ_per_mol": {"ωB97M-V": 18.1, "PBE0-D3(BJ)": 13.0, "r²SCAN-D4": 10.1, "LC-ωPBE-D3(BJ)": 20.9, "ωB97M-V in C-PCM": 17.3}, "energy_without_thermal_terms_by_ωB97M-V_kJ_per_mol": -48.1, "centre": "Ge2", "centre's_charge": 1.84, "centre's_neighbours": [{"atoms": "Ge2–F5", "group": "F, which leaves", "length_ang": 1.762, "bond_order": 0.62, "charge": -0.58, "hydrogen_bonds_accepted": 0}, {"atoms": "Ge2–O1", "group": "OH", "length_ang": 1.759, "bond_order": 0.81, "charge": -0.89, "hydrogen_bonds_accepted": 0, "angle_from_the_leaving_atom": 105}, {"atoms": "Ge2–O3", "group": "OH", "length_ang": 1.755, "bond_order": 0.82, "charge": -0.88, "hydrogen_bonds_accepted": 0, "angle_from_the_leaving_atom": 102}, {"atoms": "Ge2–O4", "group": "OH", "length_ang": 1.768, "bond_order": 0.78, "charge": -0.85, "hydrogen_bonds_accepted": 1, "angle_from_the_leaving_atom": 109}]}, {"point": "saddle 1", "what": "Between the two ends of its descents, Ge2–O7 forms.", "unstable_mode_per_cm": "47i", "that_mode_mostly_changes": ["Ge2–O7"], "free_energy_at_25_C_kJ_per_mol": {"ωB97M-V": 33.2, "PBE0-D3(BJ)": 32.1, "r²SCAN-D4": 25.1, "LC-ωPBE-D3(BJ)": 38.4, "ωB97M-V in C-PCM": 26.5}, "energy_without_thermal_terms_by_ωB97M-V_kJ_per_mol": -27.2, "centre": "Ge2", "centre's_charge": 1.84, "centre's_neighbours": [{"atoms": "Ge2–F5", "group": "F, which leaves", "length_ang": 1.77, "bond_order": 0.61, "charge": -0.58, "hydrogen_bonds_accepted": 0}, {"atoms": "Ge2–O1", "group": "OH", "length_ang": 1.774, "bond_order": 0.76, "charge": -0.83, "hydrogen_bonds_accepted": 1, "angle_from_the_leaving_atom": 105}, {"atoms": "Ge2–O3", "group": "OH", "length_ang": 1.776, "bond_order": 0.76, "charge": -0.83, "hydrogen_bonds_accepted": 1, "angle_from_the_leaving_atom": 104}, {"atoms": "Ge2–O4", "group": "OH", "length_ang": 1.744, "bond_order": 0.85, "charge": -0.87, "hydrogen_bonds_accepted": 0, "angle_from_the_leaving_atom": 102}, {"atoms": "Ge2–O7", "group": "OH(O)", "length_ang": 2.889, "bond_order": 0.07, "charge": -0.43, "hydrogen_bonds_accepted": 0, "angle_from_the_leaving_atom": 174}]}, {"point": "intermediate 1", "what": "an adduct", "molecules": "GeH₅O₅F + 3 H₂O", "free_energy_at_25_C_kJ_per_mol": {"ωB97M-V": 23.8, "PBE0-D3(BJ)": 23.5, "r²SCAN-D4": 11.9, "LC-ωPBE-D3(BJ)": 28.9, "ωB97M-V in C-PCM": 18.4}, "energy_without_thermal_terms_by_ωB97M-V_kJ_per_mol": -42.7, "centre": "Ge2", "centre's_charge": 1.79, "centre's_neighbours": [{"atoms": "Ge2–F5", "group": "F, which leaves", "length_ang": 1.804, "bond_order": 0.55, "charge": -0.62, "hydrogen_bonds_accepted": 0}, {"atoms": "Ge2–O1", "group": "OH", "length_ang": 1.778, "bond_order": 0.77, "charge": -0.87, "hydrogen_bonds_accepted": 0, "angle_from_the_leaving_atom": 94}, {"atoms": "Ge2–O3", "group": "OH", "length_ang": 1.797, "bond_order": 0.71, "charge": -0.84, "hydrogen_bonds_accepted": 1, "angle_from_the_leaving_atom": 96}, {"atoms": "Ge2–O4", "group": "OH", "length_ang": 1.78, "bond_order": 0.76, "charge": -0.87, "hydrogen_bonds_accepted": 0, "angle_from_the_leaving_atom": 93}, {"atoms": "Ge2–O6", "group": "OH(O)", "length_ang": 2.155, "bond_order": 0.3, "charge": -0.38, "hydrogen_bonds_accepted": 0, "angle_from_the_leaving_atom": 178}]}, {"point": "saddle 2", "what": "Between the two ends of its descents, H15 moves from O7 to O9.", "unstable_mode_per_cm": "415i", "that_mode_mostly_changes": ["O9–H15", "O7–H15"], "free_energy_at_25_C_kJ_per_mol": {"ωB97M-V": 26.3, "PBE0-D3(BJ)": 25.1, "r²SCAN-D4": 9.6, "LC-ωPBE-D3(BJ)": 29.7, "ωB97M-V in C-PCM": 25.9}, "energy_without_thermal_terms_by_ωB97M-V_kJ_per_mol": -32.9, "note": "By ωB97M-V, with the thermal terms, it lies under a neighbouring minimum, and so is no barrier from that side.", "centre": "Ge2", "centre's_charge": 1.77, "centre's_neighbours": [{"atoms": "Ge2–F5", "group": "F, which leaves", "length_ang": 1.821, "bond_order": 0.53, "charge": -0.63, "hydrogen_bonds_accepted": 0}, {"atoms": "Ge2–O1", "group": "OH", "length_ang": 1.775, "bond_order": 0.78, "charge": -0.88, "hydrogen_bonds_accepted": 0, "angle_from_the_leaving_atom": 92}, {"atoms": "Ge2–O3", "group": "OH", "length_ang": 1.789, "bond_order": 0.75, "charge": -0.88, "hydrogen_bonds_accepted": 0, "angle_from_the_leaving_atom": 91}, {"atoms": "Ge2–O4", "group": "OH", "length_ang": 1.813, "bond_order": 0.68, "charge": -0.84, "hydrogen_bonds_accepted": 1, "angle_from_the_leaving_atom": 93}, {"atoms": "Ge2–O7", "group": "OH(O)", "length_ang": 2.055, "bond_order": 0.38, "charge": -0.43, "hydrogen_bonds_accepted": 0, "angle_from_the_leaving_atom": 176}], "other_changing_bonds": [{"atoms": "O7–H15", "length_ang": 1.205, "bond_order": 0.42}, {"atoms": "O9–H15", "length_ang": 1.209, "bond_order": 0.42}]}, {"point": "intermediate 2", "what": "an adduct", "molecules": "GeH₄O₅F⁻ + H₃O⁺ + 2 H₂O", "free_energy_at_25_C_kJ_per_mol": {"ωB97M-V": 28.0, "PBE0-D3(BJ)": 25.1, "r²SCAN-D4": 9.9, "LC-ωPBE-D3(BJ)": 30.8, "ωB97M-V in C-PCM": 26.4}, "energy_without_thermal_terms_by_ωB97M-V_kJ_per_mol": -40.1, "centre": "Ge2", "centre's_charge": 1.77, "centre's_neighbours": [{"atoms": "Ge2–F5", "group": "F, which leaves", "length_ang": 1.848, "bond_order": 0.5, "charge": -0.64, "hydrogen_bonds_accepted": 0}, {"atoms": "Ge2–O1", "group": "OH", "length_ang": 1.811, "bond_order": 0.69, "charge": -0.84, "hydrogen_bonds_accepted": 1, "angle_from_the_leaving_atom": 91}, {"atoms": "Ge2–O3", "group": "OH", "length_ang": 1.811, "bond_order": 0.69, "charge": -0.84, "hydrogen_bonds_accepted": 1, "angle_from_the_leaving_atom": 91}, {"atoms": "Ge2–O4", "group": "OH", "length_ang": 1.795, "bond_order": 0.74, "charge": -0.88, "hydrogen_bonds_accepted": 0, "angle_from_the_leaving_atom": 90}, {"atoms": "Ge2–O7", "group": "O(O)", "length_ang": 1.947, "bond_order": 0.48, "charge": -0.49, "hydrogen_bonds_accepted": 1, "angle_from_the_leaving_atom": 176}]}, {"point": "saddle 3", "what": "Between the two ends of its descents, Ge2–F5 breaks, H15 moves from O10 to O9 and H18 moves from O9 to F5.", "unstable_mode_per_cm": "137i", "that_mode_mostly_changes": ["Ge2–F5", "O9–H18", "F5–H18"], "free_energy_at_25_C_kJ_per_mol": {"ωB97M-V": 51.6, "PBE0-D3(BJ)": 50.3, "r²SCAN-D4": 37.9, "LC-ωPBE-D3(BJ)": 55.1, "ωB97M-V in C-PCM": 48.3}, "energy_without_thermal_terms_by_ωB97M-V_kJ_per_mol": -4.9, "centre": "Ge2", "centre's_charge": 1.76, "centre's_neighbours": [{"atoms": "Ge2–F5", "group": "F, which leaves", "length_ang": 2.44, "bond_order": 0.14, "charge": -0.59, "hydrogen_bonds_accepted": 1}, {"atoms": "Ge2–O1", "group": "OH", "length_ang": 1.774, "bond_order": 0.78, "charge": -0.86, "hydrogen_bonds_accepted": 0, "angle_from_the_leaving_atom": 78}, {"atoms": "Ge2–O3", "group": "OH", "length_ang": 1.784, "bond_order": 0.74, "charge": -0.85, "hydrogen_bonds_accepted": 1, "angle_from_the_leaving_atom": 81}, {"atoms": "Ge2–O4", "group": "OH", "length_ang": 1.776, "bond_order": 0.78, "charge": -0.86, "hydrogen_bonds_accepted": 0, "angle_from_the_leaving_atom": 80}, {"atoms": "Ge2–O7", "group": "O(O)", "length_ang": 1.833, "bond_order": 0.65, "charge": -0.54, "hydrogen_bonds_accepted": 0, "angle_from_the_leaving_atom": 172}], "other_changing_bonds": [{"atoms": "F5–H18", "length_ang": 1.13, "bond_order": 0.41}, {"atoms": "O9–H18", "length_ang": 1.22, "bond_order": 0.41}]}, {"point": "the products' complex", "molecules": "GeH₄O₅ + F⁻ + H₃O⁺ + 2 H₂O", "free_energy_at_25_C_kJ_per_mol": {"ωB97M-V": 41.3, "PBE0-D3(BJ)": 31.9, "r²SCAN-D4": 23.7, "LC-ωPBE-D3(BJ)": 39.6, "ωB97M-V in C-PCM": 43.3}, "energy_without_thermal_terms_by_ωB97M-V_kJ_per_mol": -11.8, "centre": "Ge2", "centre's_charge": 1.79, "centre's_neighbours": [{"atoms": "Ge2–F5", "group": "F, which leaves", "length_ang": 3.675, "bond_order": 0, "charge": -0.6, "hydrogen_bonds_accepted": 3}, {"atoms": "Ge2–O1", "group": "OH", "length_ang": 1.755, "bond_order": 0.83, "charge": -0.88, "hydrogen_bonds_accepted": 0}, {"atoms": "Ge2–O3", "group": "OH", "length_ang": 1.773, "bond_order": 0.78, "charge": -0.86, "hydrogen_bonds_accepted": 0}, {"atoms": "Ge2–O4", "group": "OH", "length_ang": 1.769, "bond_order": 0.8, "charge": -0.86, "hydrogen_bonds_accepted": 0}, {"atoms": "Ge2–O7", "group": "O(O)", "length_ang": 1.82, "bond_order": 0.66, "charge": -0.5, "hydrogen_bonds_accepted": 1}]}], "barrier": {"at_25_C_kJ_per_mol": {"ωB97M-V": 51.6, "PBE0-D3(BJ)": 50.3, "r²SCAN-D4": 41.2, "LC-ωPBE-D3(BJ)": 55.1, "ωB97M-V in C-PCM": 48.3}, "range_over_the_methods_kJ_per_mol": 13.9, "that_range_as_percent_of_ωB97M-V's_barrier": 27, "by_ωB97M-V_it_runs": "from the separate reactants to saddle 3", "its_parts_by_ωB97M-V_kJ_per_mol": {"energy_in_a_vacuum": -29.7, "the_continuum": 24.8, "zero_point_energy": 1.4, "thermal_enthalpy": -3.4, "minus_T_times_entropy": 58.6}, "the_same_rise_by_the_structures'_B3LYP-D4_kJ_per_mol": 42.6}, "rates": [{"celsius": 25, "barrier_by_ωB97M-V_kJ_per_mol": 51.6, "log10_of_the_rate_per_second_with_1_mol_per_L_of_etchant": {"ωB97M-V": 3.8, "PBE0-D3(BJ)": 4.0, "r²SCAN-D4": 5.6, "LC-ωPBE-D3(BJ)": 3.1, "ωB97M-V in C-PCM": 4.3}, "log10_of_the_dilute_rate_constant_from_the_separate_reactants_by_ωB97M-V_L_per_mol_s": 3.8}, {"celsius": 80, "barrier_by_ωB97M-V_kJ_per_mol": 62.9, "log10_of_the_rate_per_second_with_1_mol_per_L_of_etchant": {"ωB97M-V": 3.6, "PBE0-D3(BJ)": 3.8, "r²SCAN-D4": 5.6, "LC-ωPBE-D3(BJ)": 3.0, "ωB97M-V in C-PCM": 4.1}}], "other_minima": [{"point": "intermediate 3", "what": "an adduct", "molecules": "GeH₅O₄F + H₂O₂ + 2 H₂O", "free_energy_at_25_C_kJ_per_mol": {"ωB97M-V": 6.5, "PBE0-D3(BJ)": 7.0, "r²SCAN-D4": -3.3, "LC-ωPBE-D3(BJ)": 9.7, "ωB97M-V in C-PCM": 3.1}, "energy_without_thermal_terms_by_ωB97M-V_kJ_per_mol": -60.7, "centre": "Ge2", "centre's_charge": 1.79, "centre's_neighbours": [{"atoms": "Ge2–F5", "group": "F, which leaves", "length_ang": 1.845, "bond_order": 0.51, "charge": -0.64, "hydrogen_bonds_accepted": 0}, {"atoms": "Ge2–O1", "group": "OH", "length_ang": 1.787, "bond_order": 0.76, "charge": -0.88, "hydrogen_bonds_accepted": 0, "angle_from_the_leaving_atom": 94}, {"atoms": "Ge2–O3", "group": "OH", "length_ang": 1.802, "bond_order": 0.71, "charge": -0.84, "hydrogen_bonds_accepted": 1, "angle_from_the_leaving_atom": 93}, {"atoms": "Ge2–O4", "group": "OH", "length_ang": 1.8, "bond_order": 0.71, "charge": -0.84, "hydrogen_bonds_accepted": 1, "angle_from_the_leaving_atom": 93}, {"atoms": "Ge2–O8", "group": "OH₂", "length_ang": 1.982, "bond_order": 0.42, "charge": -0.7, "hydrogen_bonds_accepted": 0, "angle_from_the_leaving_atom": 178}], "imaginary_modes_counted_as_real_per_cm": ["19i"]}], "net_reaction": {"about": "That bond's reaction with the neutral reagent, between separate molecules in the continuum with no explicit water, each at 1 mol/L but for water, which is pure. Against eight measured equilibria, ωB97M-V's net reactions are 28 kJ/mol (109%) too favourable for the four in which HF replaces a borate's OH, and 6 (47%) off on average for the rest. Against the NBS tables (Wagman et al., J. Phys. Chem. Ref. Data 11, Suppl. 2, 1982), ωB97M-V in SMD hydrates a lone HF 14 kJ/mol (43%) too weakly, and a water 4 kJ/mol (16%) too strongly, which by itself makes the side with HF too high.", "smiles": "OO + [OH][Ge]([OH])([OH])[F] >> F + O[O][Ge]([OH])([OH])[OH]", "free_energy_at_25_C_kJ_per_mol": {"ωB97M-V": 43.3, "PBE0-D3(BJ)": 42.7, "r²SCAN-D4": 42.0, "LC-ωPBE-D3(BJ)": 45.2, "CCSD(T)": 38.1, "ωB97M-V in C-PCM": 39.5}, "energy_without_thermal_terms_by_ωB97M-V_kJ_per_mol": 40.0}, "other_saddles_or_held_points": {"about": "These are the structures' own B3LYP-D4 energies, with no thermal terms, above the reactants' complex. None is on the paths above.", "list": [{"between": ["the reactants' complex", "intermediate 3"], "is_a_saddle": true, "energy_kJ_per_mol": 21.2, "changing_bonds_ang": ["Ge–O 3.10"]}, {"between": ["intermediate 1", "an adduct"], "is_a_saddle": true, "energy_kJ_per_mol": 46.8, "changing_bonds_ang": ["O–H 1.24", "O–H 1.70", "O–H 1.18"]}, {"between": ["the products' complex", "an adduct"], "is_a_saddle": true, "energy_kJ_per_mol": 60.2, "changing_bonds_ang": ["Ge–F 2.28", "F–H 1.20", "O–H 1.15"]}]}, "starts_in_the_search": 9457, "series": ["Ge(OH)₃ bound to a bridge or a halogen, in which what changes is the group that leaves", "Ge(OH)₃–F with each etchant"], "structures_ang": {"the separate cluster": ["O -1.781 -0.289 -0.417", "Ge -0.062 -0.138 -0.096", "O 0.201 -1.161 1.311", "O 0.400 1.558 0.034", "F 0.855 -0.821 -1.442", "H -2.091 0.292 -1.131", "H 1.116 -1.128 1.640", "H 1.362 1.688 0.101"], "the reactants' complex": ["O 0.127 2.114 0.606", "Ge -1.385 1.223 0.492", "O -1.866 0.324 1.920", "O -1.510 0.209 -0.951", "F -2.632 2.466 0.412", "O 1.022 -1.734 0.025", "O -0.156 -2.159 -0.683", "O 1.894 0.702 -0.886", "O -0.009 -1.587 2.531", "O 0.066 1.163 -2.880", "H 0.847 1.665 0.085", "H -1.206 -0.373 2.168", "H -1.005 0.589 -1.731", "H 0.715 -1.700 0.971", "H -0.665 -1.314 -0.799", "H 2.857 0.791 -0.820", "H 1.672 -0.208 -0.568", "H 0.604 -1.318 3.234", "H -0.395 -2.425 2.835", "H 0.869 1.014 -2.328", "H 0.156 0.560 -3.634"], "saddle 1": ["O 0.852 -2.260 -1.341", "Ge 1.556 -0.789 -0.644", "O 1.117 0.719 -1.473", "O 1.475 -0.775 1.098", "F 3.294 -0.945 -0.941", "O -1.112 -0.320 1.494", "O -1.205 -0.297 0.049", "O -1.777 -2.821 -0.618", "O -1.368 2.266 1.871", "O 0.441 3.004 -0.014", "H 0.915 -2.284 -2.312", "H 1.758 0.954 -2.167", "H 0.547 -0.611 1.424", "H -0.705 2.594 1.208", "H -1.565 -1.209 -0.139", "H -0.830 -2.847 -0.878", "H -1.852 -3.427 0.136", "H -1.242 0.657 1.710", "H -1.039 2.565 2.733", "H 0.669 2.201 -0.535", "H 0.070 3.624 -0.660"], "intermediate 1": ["O 2.097 -1.570 -1.501", "Ge 1.404 0.053 -1.714", "O -0.386 0.223 -1.722", "O 2.376 1.531 -1.517", "F 1.598 0.042 -3.508", "O 1.232 0.113 0.433", "O 0.992 -1.137 1.093", "O -2.646 0.518 1.763", "O -1.490 -1.380 0.153", "O -0.293 1.808 1.504", "H 1.981 -1.877 -0.583", "H -0.723 0.225 -2.633", "H 2.587 1.716 -0.588", "H 0.595 0.811 0.886", "H 0.051 -1.357 0.819", "H -2.808 0.172 2.654", "H -1.831 -2.228 -0.168", "H -1.236 -0.856 -0.648", "H -2.365 -0.263 1.229", "H 0.043 2.076 2.374", "H -1.177 1.381 1.675"], "saddle 2": ["O -0.355 -1.869 0.298", "Ge 0.277 -0.786 1.553", "O 1.809 -1.157 2.399", "O -0.532 0.812 1.837", "F -0.682 -1.621 2.856", "O 1.839 1.507 0.683", "O 1.338 0.267 0.143", "O -2.019 1.637 -0.356", "O 0.072 0.921 -1.804", "O -0.110 -1.652 -2.519", "H -0.121 -1.684 -0.636", "H 2.573 -0.833 1.895", "H -0.880 -2.067 -2.939", "H 1.064 1.830 1.194", "H 0.726 0.600 -0.840", "H -2.182 2.592 -0.317", "H -1.565 1.414 0.492", "H -0.107 0.046 -2.237", "H -0.790 1.229 -1.391", "H -1.016 0.820 2.678", "H 0.662 -2.006 -2.988"], "intermediate 2": ["O -1.365 1.220 0.920", "Ge -1.297 -0.589 0.874", "O -0.881 -1.459 -0.660", "O -1.584 -1.561 2.355", "F -3.102 -0.670 0.483", "O 1.259 -1.635 1.400", "O 0.601 -0.361 1.242", "O 0.207 2.839 -0.604", "O 1.895 0.916 -0.532", "O 1.099 -0.699 -2.347", "H -2.287 1.506 0.811", "H -1.689 -1.761 -1.107", "H -0.748 -1.742 2.814", "H 1.360 -1.954 0.483", "H 1.432 0.417 0.247", "H 0.458 3.625 -0.094", "H -0.419 2.333 -0.025", "H 1.324 1.762 -0.633", "H 1.679 0.314 -1.339", "H 1.696 -1.447 -2.505", "H 0.362 -1.056 -1.785"], "saddle 3": ["O -0.082 -2.383 1.755", "Ge -0.015 -0.698 1.203", "O 0.656 -0.404 -0.424", "O -1.320 0.417 1.658", "F -1.844 -1.616 -0.127", "O 1.661 1.193 2.145", "O 1.316 -0.200 2.360", "O 3.212 0.573 -0.031", "O -2.707 -0.293 -1.867", "O -0.679 1.321 -2.057", "H -0.772 -2.866 1.270", "H 1.603 -0.125 -0.366", "H -2.137 0.210 1.175", "H 2.353 1.119 1.441", "H -2.001 0.425 -1.996", "H 3.953 -0.043 0.085", "H 3.537 1.257 -0.639", "H -2.284 -0.992 -0.961", "H -3.518 0.158 -1.578", "H -0.801 2.173 -1.610", "H -0.131 0.776 -1.437"], "the products' complex": ["O -0.043 1.777 -1.435", "Ge -1.340 1.401 -0.314", "O -1.063 1.801 1.391", "O -2.736 2.199 -1.051", "F 2.143 0.384 -0.896", "O -1.733 -1.012 -1.404", "O -1.613 -0.386 -0.104", "O 0.089 -1.657 1.651", "O 2.111 -0.078 1.410", "O 0.775 -1.761 -1.809", "H 0.797 1.291 -1.227", "H -0.915 2.751 1.533", "H -3.537 2.130 -0.505", "H -0.789 -1.324 -1.569", "H -0.568 -1.264 1.029", "H -0.331 -1.623 2.524", "H 1.327 -0.718 1.563", "H 2.156 0.154 0.277", "H 2.922 -0.547 1.671", "H 1.337 -1.013 -1.499", "H 1.009 -2.506 -1.235"], "intermediate 3": ["O 0.017 2.318 1.617", "Ge 0.665 1.232 0.354", "O 1.246 -0.410 0.812", "O 0.482 1.622 -1.395", "F 2.359 1.958 0.429", "O -1.282 -1.028 -1.947", "O -0.667 -0.252 -2.995", "O -1.174 0.502 0.233", "O 0.694 -2.460 -0.945", "O -1.949 -0.843 2.342", "H 0.725 2.887 1.960", "H -1.189 -1.294 2.745", "H 1.297 2.020 -1.741", "H -0.548 -1.657 -1.667", "H -0.215 0.475 -2.488", "H -1.312 -0.093 -0.560", "H 0.965 -1.757 -0.305", "H 2.199 -0.385 1.000", "H -1.472 -0.008 1.051", "H -2.293 -0.265 3.041", "H 1.451 -2.565 -1.542"]}, "run_times": ["search by a learned potential (OrbMol-v2) plus a model of solvation, 2 runs (13 to 21 atoms): 121 to 1,216 s each on 16 vCPUs (AMD EPYC).", "convergence of saddles, with the descents to their ends, by B3LYP-D4 in C-PCM water, in PySCF, 8 runs (21 atoms): 282 to 742 s each on 8 vCPUs (AMD EPYC, Intel Xeon).", "relaxation of the lowest candidates by B3LYP-D4 in C-PCM water, in PySCF, 5 runs (21 atoms): 227 to 327 s each on 8 vCPUs (AMD EPYC, Intel Xeon).", "vibrations by B3LYP-D4 in C-PCM water, in PySCF, 8 runs (21 atoms): 416 to 560 s each on 16 vCPUs (AMD EPYC, Intel Xeon).", "def2-TZVPD single points in PySCF, in four functionals in SMD water, and in ωB97M-V also in C-PCM and a vacuum, 16 runs (2 to 21 atoms): 11 to 934 s each on 4 vCPUs (AMD EPYC, Intel Xeon).", "search by a learned potential (OrbMol-v2) plus a model of solvation, 4 runs (2 to 10 atoms): 11 to 182 s each on 4 vCPUs (AMD EPYC).", "relaxation of the lowest candidates by B3LYP-D4 in C-PCM water, in PySCF, 5 runs (2 to 13 atoms): 12 to 130 s each on 4 vCPUs (AMD EPYC).", "vibrations by B3LYP-D4 in C-PCM water, in PySCF, 5 runs (2 to 13 atoms): 7 to 184 s each on 4 vCPUs (AMD EPYC, Intel Xeon)."]}